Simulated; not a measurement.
{"formula": "Sc2(SeO3)2(SeO4)", "space_group": "P2_1/c", "property": "band gap", "method": {"name": "HSE06, without phonons or spin–orbit coupling, but for the values that name the coupling", "program": "dft"}, "notes": ["HSE06's band edges were sought on its k-mesh, at points where the ground state's bands lie at or near their edges, and where its own levels pointed to a narrower gap. So a place that symmetry doesn't fix is usually taken from those bands, and is only rough.", "Coordinates of k are in the reciprocal axes of the conventional cell."], "values": {"band_gap_eV": 5.67, "gap_type": "indirect", "valence_top_at": "near k = (0.08, 0, −0.48)", "conduction_bottom_at": "near k = (0, 0.33, 0)", "least_direct_gap_eV": 5.72, "least_direct_gap_at": "Γ", "band_gap_with_spin_orbit_eV": 5.67}, "structure": {"cell": {"a": 6.555, "b": 10.881, "c": 12.775, "beta": 104.01}, "sites": [["Sc", "4e", 0.1991, 0.1602, 0.409], ["Sc", "4e", 0.2688, 0.7093, 0.5368], ["Se", "4e", 0.1397, 0.6478, 0.7794], ["Se", "4e", 0.2869, 0.1039, 0.0454], ["Se", "4e", 0.3207, 0.5304, 0.1491], ["O", "4e", 0.0701, 0.1954, 0.0011], ["O", "4e", 0.0808, 0.2208, 0.7714], ["O", "4e", 0.0896, 0.5089, 0.815], ["O", "4e", 0.1236, 0.6305, 0.0864], ["O", "4e", 0.2294, 0.5282, 0.4784], ["O", "4e", 0.2734, 0.725, 0.8833], ["O", "4e", 0.2901, 0.6357, 0.6934], ["O", "4e", 0.3121, 0.0743, 0.5531], ["O", "4e", 0.4124, 0.1808, 0.9611], ["O", "4e", 0.4913, 0.1319, 0.3688]], "relaxed_in": "r²SCAN", "starting_structure": "a measured one from the Crystallography Open Database"}, "ground_state": {"method": "r²SCAN", "program": "dft", "energy_above_hull_meV_per_atom": 0, "band_gap_eV": 4.48, "magnetic_order": "none"}, "notes_on_the_results": {"notes": ["Spin–orbit coupling doesn't change the gap in r²SCAN on this structure, and so is taken not to change HSE06's."], "on_the_method": {"known_error": "In our tests on crystals other than halides to which it gave 4 to 6 eV, HSE06 missed 14 measured band gaps by 0.4 eV on average, nearly always too narrow, and 28 edges of absorption by as much, either way."}}, "run_times": {"this_property": ["HSE06 single point with band energies (60 atoms, 6 k-points, bands at 10 k-points): 91 s on 32 vCPUs (AMD EPYC).", "r²SCAN+SOC single point with band energies (60 atoms, 16 k-points, with a search for the band edges over many further k-points): 2.0 min on 16 vCPUs (AMD EPYC).", "Together these used 80 vCPU-minutes.", "Of these, the runs added for a study of the band edges with spin–orbit coupling (methods run: r²SCAN+SOC) used 31 vCPU-minutes.", "A calculation may also rest on runs that weren't added for it."]}}